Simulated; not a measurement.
{"formula": "Zr3Ni8Al", "space_group": "R3m", "property": "magnetic moments under pressure", "method": {"name": "r²SCAN, from cells of slightly less and more volume with the shape and atoms relaxed, at 0 K", "program": "dft", "known_error": "In our tests of r²SCAN on three strongly magnetic metals, the net moment's fall with pressure was within 12% of the measured one in two of them, but three times too small in YFe₂, and in 29 crystals whose d ln m/d ln V was 1 or more, another meta-GGA found no magnetic order in half, and typically differed by a factor of two in the rest."}, "caution": "The crystal's structure or ground state is in some doubt; see the notes after the results.", "structure": {"cell": {"a": 4.828, "c": 23.688}, "sites": [["Zr", "3a", 0, 0, 0], ["Zr", "3a", 0, 0, 0.127], ["Zr", "3a", 0, 0, 0.5138], ["Ni", "3a", 0, 0, 0.3173], ["Ni", "3a", 0, 0, 0.8179], ["Ni", "9b", 0.1664, 0.8336, 0.4012], ["Ni", "9b", 0.1683, 0.8317, 0.9016], ["Al", "3a", 0, 0, 0.6377]], "relaxed_in": "r²SCAN", "starting_structure": "a calculated one from the Alexandria database"}, "values": {"log_moment_slope_with_log_volume": 3.74, "hydrostatic_bulk_modulus_GPa": 181}, "ground_state": {"method": "r²SCAN", "program": "dft", "energy_above_hull_meV_per_atom": 57, "magnetic_order": "ferromagnetic", "kind_of_order_is_decided_in_this_method": false}, "notes_on_the_results": {"notes": ["With 2% less and more volume (steps of 0.02 in ln V), and the shape and atoms relaxed, in the same magnetic order, the pressure changes by +3.78 and −3.46 GPa, which is a bulk modulus of 181 GPa. Each 1% of volume changes a by 0.33% and c by 0.34%.", "The integral of the spin density's size, which is 0.09 μB per atom, changes by −7.24% when squeezed and by +7.71% when stretched, so d ln m/d ln V is 3.74. The net moment changes by −0.023 and +0.023 μB per formula unit.", "The remaining notes are on the crystal's structure and ground state.", "Learned potentials relaxed some other structures of this formula and put them higher, and DFT didn't calculate them, so one may still be lower.", "The magnetic order is undecided, since the lowest states are too close to rank with confidence. DFT often gives a metal weak moments that the real one lacks, so this one's may not be real."]}, "run_times": {"this_property": ["r²SCAN relaxation in a fixed cell, 5 runs (12 atoms, 500 k-points, spin-polarised): from 14 s (1 step) to 89 s (4 steps) on 16 vCPUs, summing to 4.9 min."]}}